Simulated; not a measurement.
{"formula": "Y3ZrNi8", "space_group": "R3m", "property": "optical response and colour of a metal", "method": {"name": "r²SCAN", "program": "dft", "known_error": "In our tests on 21 metals, its reflectance near 633 nm missed the measured one by 4 percentage points in the median, but by 19 to 28 in copper, TiN and AuAl₂, and in an earlier test by 38 in VN."}, "notes": ["The spectrum is that of independent particles, without local fields or spin–orbit coupling. The free electrons' damping isn't calculated, but taken as 0.1 eV. The transitions between bands are smeared by 0.1 eV, and their lifetimes, which would smooth peaks and dips, are left out.", "A reflectance is a flat surface's at normal incidence, and the colour is that of its mirror reflection in daylight. They and ε are means over polarisations. The film is free-standing and has that mean ε, and the sunlight is AM1.5G. The sphere is far smaller than the wavelength, and a value for a range is a mean over photon energy.", "The lowest plasmon is taken as the first energy at which ε₁ rises through zero with an ε₂ under 2, or under 5 if that zero is sharp. The strongest peak of energy loss can lie far higher. Over 8 eV ε₁ often grazes zero, so the plasmon can be many eV wide, and another zero could have counted. Its energy hasn't been tested against measurement."], "structure": {"cell": {"a": 4.995, "c": 24.504}, "sites": [["Y", "3a", 0, 0, 0], ["Y", "3a", 0, 0, 0.1256], ["Y", "3a", 0, 0, 0.5009], ["Zr", "3a", 0, 0, 0.6249], ["Ni", "3a", 0, 0, 0.3128], ["Ni", "3a", 0, 0, 0.8127], ["Ni", "9b", 0.1656, 0.8344, 0.8982], ["Ni", "9b", 0.1681, 0.8319, 0.3942]], "relaxed_in": "r²SCAN", "starting_structure": "a calculated one from the Alexandria database"}, "values": {"unscreened_plasma_energy_of_free_electrons_eV": 2.79, "least_unscreened_plasma_energy_over_polarisations_eV": 2.51, "polarisation_of_plasmon_and_onset": "across c", "lowest_plasmon_eV": 11.04, "interband_onset_eV": null, "reflectance_percent": {"450 nm": 56, "550 nm": 62, "633 nm": 69, "650 nm": 69}, "permittivity_at_633_nm": {"ε1": -14, "ε2": 27}, "interband_ε2": {"0.5 eV": 65, "0.75 eV": 86, "1 eV": 49, "1.25 eV": 37, "1.5 eV": 37, "2 eV": 25, "3 eV": 15, "5 eV": 7.8}, "plasmonic_quality_−ε1/ε2_at_633_nm": 0.5, "colour_CIELAB": {"L*": 83, "a*": 3, "b*": 6, "C*": 6}, "sunlight_absorbed_by_an_opaque_piece_percent": 36, "daylight_through_a_10_nm_film_percent": 21, "width_of_hyperbolic_range_eV": 0.0, "absorption_of_a_small_sphere_in_water_um2_per_um3": {"400 to 700 nm": 14, "700 to 1350 nm": 3.6}, "mean_interband_ε2_from_800_to_2500_nm": 55}, "ground_state": {"method": "r²SCAN", "program": "dft", "energy_above_hull_meV_per_atom": 38, "magnetic_order": "none"}, "notes_on_the_results": {"notes": ["The free electrons' plasma energy is 2.79 eV (2.9 across c and 2.5 along c). The plasmon is given for light polarised across c, where the crystal conducts best. That polarisation's ε₁ first rises through zero at 0.40 eV, but with an ε₂ of 71 that is too damped to count as a plasmon. The lowest zero that is sharp, or has little loss, is the plasmon at 11.04 eV.", "Up to 8 eV, the mean ε₂ of the transitions between bands has a local peak of 88 at 0.7 eV. For light polarised across c, the ε₂ of the transitions between bands is already over 1 at 0.3 eV, the lowest energy that is looked at, so no onset is given. A clear window, in which it stays under 1 just above the plasmon, is looked for only where the plasmon lies under 5 eV.", "The absorption of a small sphere of it in water has no strong, clear peak between 0.5 and 5 eV, but rises to 69 μm² per μm³ by 5 eV. The sphere's plasmon needs ε₁ near −3.5 and a small ε₂."]}, "run_times": {"this_property": ["r²SCAN single point with independent-particle optics (12 atoms, 392 k-points, 211 bands, k·p interpolation between the k-points): 3.3 min on 4 vCPUs (AMD EPYC)."]}}